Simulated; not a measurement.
{"formula": "BaLaCuSeS2", "space_group": "Cmcm", "property": "quasiparticle band gap", "method": {"name": "G₀W₀ from r²SCAN with the DFT code's correction for the incomplete basis and the self-energy's off-diagonal terms, without phonons or spin–orbit coupling, but for the values that name the coupling", "program": "The DFT code, with the basis correction and the off-diagonal terms from", "known_error": "In our tests on 40 compounds of Cu, G₀W₀ from r²SCAN with the basis correction and the self-energy's diagonal alone missed 26 measured band gaps by 0.3 eV on average (by 14% in the median) and by 0.8 at worst, and was too wide in 6 and too narrow in 20. It lay from 0.19 eV below to 0.78 eV above the 14 measured optical gaps, which excitons can lower, and differed from them by 7% in the median. Spin–orbit coupling was included in those tests."}, "notes": ["For the gap with spin–orbit coupling, each band edge is moved as the coupling moves it in r²SCAN.", "Excitons absorb light below this gap: by some tens of meV in a covalent semiconductor, by up to several tenths of an eV in an oxide, and by 1 to 4 eV where molecular ions or separate groups, such as NO₂⁻ or VO₄³⁻, hold them.", "Coordinates of k are in the reciprocal axes of the conventional cell."], "structure": {"cell": {"a": 4.173, "b": 13.638, "c": 11.053}, "sites": [["Ba", "4c", 0, 0.2444, 0.25], ["La", "4a", 0, 0, 0], ["Cu", "4c", 0, 0.5321, 0.25], ["Se", "4c", 0, 0.9252, 0.25], ["S", "8f", 0, 0.3683, 0.5791]], "relaxed_in": "r²SCAN+rVV10", "starting_structure": "a calculated one from the Open Quantum Materials Database"}, "values": {"band_gap_eV": 2.48, "gap_type": "indirect", "valence_top_at": "Γ", "conduction_bottom_at": "zone-boundary point k = (0, 1, 0)", "least_direct_gap_eV": 2.61, "least_direct_gap_at": "zone-boundary point k = (0, 1, 0)", "numerical_error_eV": 0.25, "quasiparticle_weight_at_valence_top": 0.72, "quasiparticle_weight_at_conduction_bottom": 0.79, "gap_between_the_same_states_in_r²SCAN_eV": 1.56, "gap_between_the_same_states_with_bare_exchange_eV": 9.5, "band_gap_with_spin_orbit_eV": 2.46, "least_direct_gap_with_spin_orbit_eV": 2.6}, "ground_state": {"method": "r²SCAN+rVV10", "program": "dft", "energy_above_hull_meV_per_atom": 27, "band_gap_eV": 1.53, "magnetic_order": "none"}, "notes_on_the_results": {"notes": ["G₀W₀ starts from r²SCAN without rVV10, whose gap on this structure is 1.56 eV.", "On 24 k-points, with the screening and the empty bands cut off at 100 eV, G₀W₀'s gap is an unconverged 1.99 eV between the two states that form the edges with the basis correction, but before the bands mix. Extrapolating the mesh, from 10 and 24 points, changes that by 0.00 eV. The DFT code's own correction for the incomplete basis, taken from two further runs on that finer mesh, one without it and one with it and with the program's own choice of bands and screening cutoff, changes it by +0.47 eV. The self-energy's off-diagonal terms, which let the bands mix, are from one more run on that mesh, with more bands, and change the gap by +0.01 eV. The numerical error is about ±0.25 eV, mostly from the basis. The basis's share of that error isn't measured for this crystal, but is taken as 40% of the correction, and at least 0.25 eV. That of the mixing is taken as 1% of the gap.", "r²SCAN can mix the empty f levels of La with the d levels, which the off-diagonal terms can undo.", "The weights Z, the gaps between the same states and any remark on the bands' order are for the states before they mix.", "The compact d and f levels of Cu and La converge very slowly with the basis in GW, so where they form a band edge, the gap rests on the DFT code's correction for that basis, and may be off by a few tenths of an eV.", "Spin–orbit coupling changes r²SCAN's gap by under 0.02 eV.", "The quasiparticle equation is linearised, but for the off-diagonal terms' effect, which is the difference between its roots with and without them. The weights Z are from the runs without the basis correction.", "The DFT code gives the quasiparticle levels and their correction for the basis, and our own scripts extrapolate them in k-points and interpolate them onto a denser mesh of k-points."]}, "run_times": {"this_property": ["G₀W₀@r²SCAN quasiparticle energies with their ground state (12 atoms, 10 k-points, 782 bands, 100 eV screening cutoff): 96 s on 4 vCPUs (Intel Xeon).", "G₀W₀@r²SCAN quasiparticle energies with their ground state (12 atoms, 24 k-points, 782 bands, 100 eV screening cutoff): 36 s on 16 vCPUs (AMD EPYC).", "r²SCAN+rVV10 single point with band energies (12 atoms, 40 k-points, bands at 6 k-points): 16 s on 4 vCPUs (Intel Xeon).", "G₀W₀@r²SCAN quasiparticle energies without the basis correction, with their ground state (12 atoms, 24 k-points, 782 bands, 100 eV screening cutoff): 5.8 min on 4 vCPUs (Intel Xeon).", "G₀W₀@r²SCAN quasiparticle energies with the basis correction, with their ground state (12 atoms, 24 k-points, 487 bands, 100 eV screening cutoff): 5.2 min on 4 vCPUs (Intel Xeon).", "G₀W₀@r²SCAN quasiparticle energies with the basis correction and off-diagonal terms, with their ground state (12 atoms, 24 k-points, 611 bands, 100 eV screening cutoff): 11 min on 4 vCPUs (Intel Xeon).", "r²SCAN single point, 2 runs (12 atoms): 15 s (40 k-points) and 26 s (144 k-points) on 4 vCPUs (AMD EPYC).", "r²SCAN single point with band energies, 2 runs (12 atoms, 40 k-points): 14 s (bands at 8 k-points) and 31 s (bands at 52 k-points) on 4 vCPUs (AMD EPYC).", "r²SCAN+SOC single point with band energies (12 atoms, 40 k-points, with a search for the band edges over many further k-points): 29 s on 16 vCPUs (Intel Xeon).", "Together these used 2.0 vCPU-hours."]}}